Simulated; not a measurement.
{"formula": "SrAg2Te2", "space_group": "Pnma", "property": "spin–orbit splittings at the band edges", "method": {"name": "r²SCAN with spin–orbit coupling", "program": "dft", "known_error": "In our tests on 11 semiconductors with no atom heavier than tellurium, r²SCAN's split-off energies were typically 5% under the measured ones (in Carrier and Wei, arXiv:cond-mat/0403409), while its gaps are usually too narrow, and its spin splittings have had only one test against measurement (Sakano et al., arXiv:1205.3005)."}, "notes": ["The bands, and so the gap, were made self-consistent with spin–orbit coupling, with no atom moved.", "The crystal has an inversion, which with time reversal keeps every level twofold, so no band's spins are split.", "The remaining notes are on the crystal's structure and ground state.", "r²SCAN+rVV10 puts Cu's and Ag's filled d levels too high, so such a compound's gap is typically 0.6 to 1.1 eV too narrow, and can close.", "With spin–orbit coupling a gap in r²SCAN+rVV10 is usually too narrow, so it needn't be nearer the real one than the gap without."], "caution": "Some of these results are doubtful; see the notes after them.", "structure": {"cell": {"a": 10.874, "b": 4.522, "c": 11.517}, "sites": [["Ag", "4c", 0.0461, 0.25, 0.056], ["Ag", "4c", 0.0584, 0.25, 0.5623], ["Sr", "4c", 0.2566, 0.25, 0.2963], ["Te", "4c", 0.302, 0.25, 0.0088], ["Te", "4c", 0.485, 0.25, 0.6987]], "relaxed_in": "r²SCAN+rVV10", "starting_structure": "a guess, made by putting other elements into another crystal's structure, and relaxing or resizing it with learned potentials"}, "values": {"r²SCAN_gap_without_the_coupling_eV": 1.12, "r²SCAN_gap_with_the_coupling_eV": 1.0, "valence_top_at": "Γ", "conduction_bottom_at": "Γ", "valence_spin_splitting_meV": 0, "valence_spin_splitting_coefficient_α_eV_Å": 0, "conduction_spin_splitting_meV": 0, "conduction_spin_splitting_coefficient_α_eV_Å": 0}, "ground_state": {"method": "r²SCAN+rVV10", "program": "dft", "energy_above_hull_meV_per_atom": 44, "magnetic_order": "none"}, "notes_on_the_results": {"notes": ["Without the coupling, the valence edge at Γ has three levels within 250 meV. With it, the second pair of levels there lies 167 meV lower than the first, and the third 317 meV lower. The closest fit to one threefold level has a split-off energy of 170 meV. That doesn't count as a value, since without the coupling another level lies only 15 meV beyond them, and may be among those pairs.", "Without the coupling, the conduction edge isn't a threefold level that lies clear of the other bands, so it gets no split-off energy.", "The remaining notes are on the crystal's structure and ground state.", "Another structure of this formula, one from OQMD in space group P-3m1, lies 23 meV per atom below the crystal.", "The ground state's band edges weren't searched for again with spin–orbit coupling, so its gap with that may be too wide."]}, "run_times": {"this_property": ["r²SCAN single point, 2 runs (20 atoms): 30 s (20 k-points) and 63 s (72 k-points) on 4 vCPUs (Intel Xeon).", "r²SCAN single point with band energies (20 atoms, 20 k-points, bands at 46 k-points): 22 s on 16 vCPUs (Intel Xeon).", "r²SCAN single point with band energies (20 atoms, 20 k-points, bands at 9 k-points): 50 s on 4 vCPUs (Intel Xeon).", "r²SCAN+SOC single point with band energies (20 atoms, 20 k-points, with a search for the band edges over many further k-points): 31 s on 16 vCPUs (Intel Xeon).", "Together these used 24 vCPU-minutes."]}}